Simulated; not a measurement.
{"formula": "Ba3In3Al2", "space_group": "Cmcm", "property": "optical response and colour of a metal", "method": {"name": "r²SCAN", "program": "dft", "known_error": "In our tests on 21 metals, its reflectance near 633 nm missed the measured one by 4 percentage points in the median, but by 19 to 28 in copper, TiN and AuAl₂, and in an earlier test by 38 in VN."}, "notes": ["The spectrum is that of independent particles, without local fields or spin–orbit coupling. The free electrons' damping isn't calculated, but taken as 0.1 eV. The transitions between bands are smeared by 0.1 eV, and their lifetimes, which would smooth peaks and dips, are left out.", "A reflectance is a flat surface's at normal incidence, and the colour is that of its mirror reflection in daylight. They and ε are means over polarisations. The film is free-standing and has that mean ε, and the sunlight is AM1.5G. The sphere is far smaller than the wavelength, and a value for a range is a mean over photon energy.", "The lowest plasmon is taken as the first energy at which ε₁ rises through zero with an ε₂ under 2, or under 5 if that zero is sharp. The strongest peak of energy loss can lie far higher. Over 8 eV ε₁ often grazes zero, so the plasmon can be many eV wide, and another zero could have counted. Its energy hasn't been tested against measurement."], "structure": {"cell": {"a": 5.036, "b": 12.347, "c": 16.937}, "sites": [["Ba", "4c", 0, 0.1208, 0.25], ["Ba", "8f", 0, 0.4135, 0.1067], ["In", "4c", 0, 0.8215, 0.25], ["In", "8f", 0, 0.1284, 0.0331], ["Al", "8f", 0, 0.2889, 0.5979]], "relaxed_in": "r²SCAN", "starting_structure": "a calculated one from the Alexandria database"}, "values": {"unscreened_plasma_energy_of_free_electrons_eV": 2.13, "least_unscreened_plasma_energy_over_polarisations_eV": 1.68, "polarisation_of_plasmon_and_onset": "along a", "lowest_plasmon_eV": 10.39, "interband_onset_eV": null, "reflectance_percent": {"450 nm": 60, "550 nm": 55, "633 nm": 54, "650 nm": 55}, "permittivity_at_633_nm": {"ε1": 2.9, "ε2": 24}, "interband_ε2": {"0.5 eV": 27, "0.75 eV": 21, "1 eV": 23, "1.25 eV": 23, "1.5 eV": 23, "2 eV": 23, "3 eV": 12, "5 eV": 4.1}, "colour_CIELAB": {"L*": 79, "a*": 0, "b*": -3, "C*": 3}, "sunlight_absorbed_by_an_opaque_piece_percent": 46, "daylight_through_a_10_nm_film_percent": 20, "width_of_hyperbolic_range_eV": 0.0, "absorption_of_a_small_sphere_in_water_um2_per_um3": {"400 to 700 nm": 14, "700 to 1350 nm": 4.6}, "mean_interband_ε2_from_800_to_2500_nm": 23}, "ground_state": {"method": "r²SCAN", "program": "dft", "energy_above_hull_meV_per_atom": 18, "magnetic_order": "none"}, "notes_on_the_results": {"notes": ["The free electrons' plasma energy is 2.13 eV (2.7 along a, 1.7 along b and 1.9 along c). The plasmon is given for light polarised along a, where the crystal conducts best. That polarisation's ε₁ first rises through zero at 0.65 eV, but with an ε₂ of 22 that is too damped to count as a plasmon. The lowest zero that is sharp, or has little loss, is the plasmon at 10.39 eV.", "Up to 8 eV, the mean ε₂ of the transitions between bands has a local peak of 25 at 1.8 eV. For light polarised along a, the ε₂ of the transitions between bands is already over 1 at 0.3 eV, the lowest energy that is looked at, so no onset is given. A clear window, in which it stays under 1 just above the plasmon, is looked for only where the plasmon lies under 5 eV.", "At 633 nm, depending on the polarisation, it reflects 51% along a, 54% along b and 58% along c, a contrast of 6 points by the unrounded values.", "The absorption of a small sphere of it in water has no strong, clear peak between 0.5 and 5 eV, but rises to 132 μm² per μm³ by 5 eV. The sphere's plasmon needs ε₁ near −3.5 and a small ε₂.", "From 1.99 eV to 2.40 eV, ε₁ is negative for one polarisation and positive for another, and that is the widest of several such stretches. But to count as hyperbolic it has to be larger in size than ε₂ in both, and no such range is 0.05 eV wide. Within that stretch it comes nearest at 2.32 eV, where ε is 2.1 + 22i along a, −2.3 + 22i along b and −1.6 + 22i along c."]}, "run_times": {"this_property": ["r²SCAN single point with independent-particle optics (16 atoms, 120 k-points, 60-point k-mesh for the optics, 246 bands, k·p interpolation between the k-points): 64 s on 16 vCPUs (AMD EPYC)."]}}